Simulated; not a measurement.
{"reaction": "TaCl4(OCH2CF3) → TaCl4 + OCH2CF3", "what": "Loss of OCH2CF3 from tetrachloro(2,2,2-trifluoroethoxo)tantalum as a radical, in the gas", "ligands": {"OCH2CF3": "2,2,2-trifluoroethoxo"}, "about": "Each species is calculated as one uncharged molecule in vacuum, in its lowest form found, whatever its form in a real solid, liquid or vapour. Molecules are chosen to fill series, and some have never been made.", "series": ["Loss of X from TaCl4X as a radical, in the gas"], "method": {"program": "Our DFT code, in Gaussian basis sets, with all electrons and scalar relativity (X2C).", "structures": "Shapes, conformers and spins were searched with the learned potential OrbMol-v2. The lowest few of each spin were then relaxed in PBE0-D3(BJ), which also gave the harmonic vibrations. That used x2c-TZVPPall on C and H, and the energies' basis on other atoms.", "energies": "Single points on those structures, each with a search for lower electronic states, in x2c-TZVPPall (quadruple zeta from K on) with added diffuse functions, and with no counterpoise correction. Open shells are unrestricted, and so is a singlet where that lowers it. Each species has the spin that is lowest in ωB97M-V, which is the main method. ωB97M(2) is a double hybrid. Its second-order term can fail badly for a partly filled d shell, above all in the first row.", "CCSD(T)": "On restricted Hartree–Fock orbitals, in x2c-TZVPPall, plus MP2's change on going to x2c-QZVPPall with added diffuse functions. Hf to Hg instead have cc-pwCVTZ-PP and cc-pwCVQZ-PP, with core potentials. The valence is correlated, with any shells just under it, and the rest is frozen. It isn't extrapolated to a complete basis.", "ωB97M-V in PySCF": "A repeat in a second code, PySCF, on the same structures, in def2-TZVPPD, which has core potentials beyond Kr and otherwise no relativity.", "thermal_terms": "An ideal gas at 1 bar, of rigid rotors with PBE0-D3(BJ)'s unscaled harmonic vibrations. The entropy of modes under about 100 cm⁻¹ is damped by Grimme's formula. Only one conformer counts, so entropies and free energies of floppy molecules are rough. All the methods share these terms, and the spin–orbit shift.", "charges_and_bond_orders": "Intrinsic charges and spin populations come from our DFT code's own form of intrinsic atomic orbitals, and bond orders are Wiberg–Mayer indices in similar orbitals.", "spin_orbit_coupling": "Its shift is that of self-consistent two-component PBE0, in a triple-zeta basis with spin–orbit core potentials on heavy atoms. A light degenerate radical has its first-order lowering instead, and a free F, Cl or Br atom has its hydride's shift plus that lowering (an atom's from our DFT code's built-in PBE atom)."}, "check_against_measurements": "This reaction counts as unchecked, as the check had too few cases like it. On 30 measured transition metals' bond enthalpies (nearly all to F, Cl or methyl, and none of them to Zr or Hf), ωB97M-V is off by a mean of 18 kJ/mol (4.8%), and passes the marks that were set beforehand.", "check_of_the_search": "Of 139 random reactions that were searched again, with 2.5 times the effort and other random starts, 0 of 263 species and 2 of 32 saddles came out over 4 kJ/mol lower. The largest fall in a barrier was 41 kJ/mol (13%). The reaction enthalpies moved by a mean of 0.1 kJ/mol (0.04%). That leaves out 1 whose repeat hadn't ended.", "doubts": ["Some of these results are doubtful; see the notes after them."], "products_less_reactants": {"enthalpy_at_298_K_kJ_per_mol": {"ωB97M-V": 371.6, "PBE0-D3(BJ)": 368.1, "r²SCAN-D4": 376.3, "ωB97M(2)": 393.2, "CCSD(T)": 398.1, "ωB97M-V in PySCF": 373.7}, "agreement": "The 6 values agree on its sign. They span 30 kJ/mol, or 8% of ωB97M-V's.", "its_parts_kJ_per_mol": {"ωB97M-V electronic energy": 387.5, "spin–orbit shift": -3.0, "PBE0-D3(BJ) zero-point energy": -13.7, "heating to 298 K": 0.7}, "PBE0-D3(BJ)_entropy_at_298_K_J_per_mol_K": 192, "ωB97M-V_Gibbs_energy_at_1_bar_kJ_per_mol": {"298 K": 314, "500 K": 273, "700 K": 232}, "D3(BJ)_dispersion's_part_of_PBE0's_value_kJ_per_mol": 15.3}, "the_broken_bond_in_PBE0-D3(BJ)": {"ligand": "OCH2CF3", "distances_Å": {"Ta–O": 1.866}, "bond_order": 1.04, "relaxed_force_constant_N_per_m": 413, "ligand's_intrinsic_charge_e": -0.25, "ligand's_Bader_charge_e": -0.53, "electronic_energy_to_part_the_unrelaxed_fragments_kJ_per_mol": 467, "their_relaxation_afterwards_kJ_per_mol": {"the rest": -79, "the ligand": -4}}, "ceilings_on_the_rate": {"method": "A rough ceiling, as no path was searched: the equilibrium constant, times the rate at which the two products would rejoin if every collision of hard spheres 5 Å across did so, and at most kT/h. A barrier to rejoining, a change of spin or the need to line up makes the real rate lower, perhaps by powers of ten. It's the forward rate alone, in the high-pressure limit, so a small molecule at a reactor's pressure can be far slower, and a surface far faster. The rates aren't checked against measurements, and an error of 10 kJ/mol changes one 8-fold at 300 °C. The methods share their entropies, whose error can be tenfold too, and isn't in the spread.", "200 °C": {"log10_of_the_rate_per_s": {"ωB97M-V": -21.1, "PBE0-D3(BJ)": -20.8, "r²SCAN-D4": -21.7, "ωB97M(2)": -23.5, "CCSD(T)": -24.1}, "spread_across_methods_in_powers_of_ten": 3.3, "in_ωB97M-V": {"set_by": "the products' parting", "ΔH_kJ_per_mol": 370, "log10_of_the_prefactor_of_exp(−ΔH/RT)_per_s": 19.7}}, "300 °C": {"log10_of_the_rate_per_s": {"ωB97M-V": -14.0, "PBE0-D3(BJ)": -13.6, "r²SCAN-D4": -14.4, "ωB97M(2)": -15.9, "CCSD(T)": -16.4}, "spread_across_methods_in_powers_of_ten": 2.7, "in_ωB97M-V": {"set_by": "the products' parting", "ΔH_kJ_per_mol": 369, "log10_of_the_prefactor_of_exp(−ΔH/RT)_per_s": 19.7}}, "400 °C": {"log10_of_the_rate_per_s": {"ωB97M-V": -8.9, "PBE0-D3(BJ)": -8.6, "r²SCAN-D4": -9.3, "ωB97M(2)": -10.6, "CCSD(T)": -11.0}, "spread_across_methods_in_powers_of_ten": 2.3, "in_ωB97M-V": {"set_by": "the products' parting", "ΔH_kJ_per_mol": 368, "log10_of_the_prefactor_of_exp(−ΔH/RT)_per_s": 19.7}}}, "species": [{"species": "TaCl4(OCH2CF3)", "name": "tetrachloro(2,2,2-trifluoroethoxo)tantalum", "formula": "C2H2Cl4F3OTa", "spin": "singlet", "starts_relaxed": {"by the learned potential": 32, "by DFT, until clearly higher": 4}, "in_PBE0-D3(BJ)": {"bonds_to_the_centre": [{"ligand": "Cl", "count": 1, "distances_Å": {"Ta–Cl": 2.322}, "bond_order": 0.92, "relaxed_force_constant_N_per_m": 228, "ligand's_intrinsic_charge_e": -0.34}, {"ligand": "Cl", "count": 1, "distances_Å": {"Ta–Cl": 2.304}, "bond_order": 0.96, "relaxed_force_constant_N_per_m": 217, "ligand's_intrinsic_charge_e": -0.3}, {"ligand": "Cl", "count": 2, "distances_Å": {"Ta–Cl": 2.267}, "bond_order": 1.05, "relaxed_force_constant_N_per_m": 252, "ligand's_intrinsic_charge_e": -0.25}, {"ligand": "OCH2CF3", "count": 1, "distances_Å": {"Ta–O": 1.866}, "bond_order": 1.04, "relaxed_force_constant_N_per_m": 413, "ligand's_intrinsic_charge_e": -0.25}], "angles_degrees": {"Cl–Ta–Cl": [87, 91, 92, 116, 121, 123], "Cl–Ta–O": [85, 92, 93, 172]}, "centre's_charge_e": {"intrinsic": 1.41, "Bader": 2.69}, "dipole_moment_D": 2.43, "highest_filled_level_eV": -8.94, "orbital_gap_eV": 6.01, "zero_point_energy_kJ_per_mol": 139.4, "entropy_at_298_K_J_per_mol_K": 513, "strongest_harmonic_infrared_bands_[cm⁻¹,km/mol]": [[407, 150], [1200, 380], [1217, 499], [1305, 133], [1319, 115]], "atoms_Å": "Ta 0.000 0.000 0.000; Cl 0.369 -2.288 0.141; Cl -1.455 -0.462 -1.725; Cl 2.209 0.394 -0.326; Cl -0.726 0.103 2.146; F 0.963 4.094 -1.087; C 0.019 3.550 -1.856; F -0.574 4.531 -2.544; F 0.622 2.738 -2.727; C -1.023 2.811 -1.036; O -0.438 1.784 -0.326; H -1.774 2.410 -1.725; H -1.492 3.526 -0.357"}}, {"species": "TaCl4", "name": "tantalum tetrachloride", "formula": "Cl4Ta", "spin": "doublet", "⟨S²⟩_in_ωB97M-V": 0.752, "starts_relaxed": {"by the learned potential": 16, "by DFT, until clearly higher": 5}, "in_PBE0-D3(BJ)": {"bonds_to_the_centre": [{"ligand": "Cl", "count": 4, "distances_Å": {"Ta–Cl": 2.266}, "bond_order": 1.06, "relaxed_force_constant_N_per_m": 278, "ligand's_intrinsic_charge_e": -0.29}], "angles_degrees": {"Cl–Ta–Cl": [103, 124]}, "centre's_charge_e": {"intrinsic": 1.15, "Bader": 2.23}, "centre's_intrinsic_spin_population": 0.91, "dipole_moment_D": 0.0, "highest_filled_level_eV": -5.84, "orbital_gap_eV": 2.72, "zero_point_energy_kJ_per_mol": 12.6, "entropy_at_298_K_J_per_mol_K": 382, "strongest_harmonic_infrared_bands_[cm⁻¹,km/mol]": [[107, 7], [392, 58], [406, 204]], "atoms_Å": "Ta 0.000 0.000 0.000; Cl 0.661 -1.938 -0.971; Cl 1.082 1.975 -0.246; Cl 0.254 -0.437 2.209; Cl -1.998 0.399 -0.992"}}, {"species": "OCH2CF3", "name": "2,2,2-trifluoroethoxyl radical", "formula": "C2H2F3O", "smiles": "[O]CC(F)(F)F", "spin": "doublet", "⟨S²⟩_in_ωB97M-V": 0.754}], "notes_on_the_results": {"doubts": ["ωB97M-V's reaction energy is 26 kJ/mol below CCSD(T)'s 414 (both electronic), so the main value is unsure."]}, "run_times": ["search over shapes, conformers and spins, with the learned potential OrbMol-v2, 3 runs (5 to 13 atoms): 25 to 120 s each on 4 vCPUs (AMD EPYC, Intel Xeon).", "PBE0-D3(BJ) relaxations and vibrations, in our DFT code (13 atoms): 1,671 s on 8 vCPUs (AMD EPYC).", "single points in four functionals, with PBE0's charges and bond orders, in our DFT code (13 atoms): 178 s on 8 vCPUs (AMD EPYC).", "PBE0-D3(BJ) relaxations and vibrations, in our DFT code, 2 runs (5 to 8 atoms): 200 to 1,761 s each on 4 vCPUs (AMD EPYC).", "single points in four functionals, with PBE0's charges and bond orders, in our DFT code, 2 runs (5 to 8 atoms): 88 to 140 s each on 4 vCPUs (AMD EPYC).", "PBE0 single points without and with spin–orbit coupling, in our DFT code (13 atoms): 44 s on 8 vCPUs (AMD EPYC).", "CCSD(T) in a triple-zeta basis, and MP2 in a quadruple-zeta one, in our DFT code (13 atoms): 24 s on one H200.", "PBE0 single points without and with spin–orbit coupling, in our DFT code, 2 runs (5 to 8 atoms): 41 to 47 s each on 4 vCPUs (AMD EPYC).", "CCSD(T) in a triple-zeta basis, and MP2 in a quadruple-zeta one, in our DFT code (5 atoms): 214 s on 16 vCPUs (AMD EPYC).", "CCSD(T) in a triple-zeta basis, and MP2 in a quadruple-zeta one, in our DFT code (8 atoms): 290 s on 8 vCPUs (AMD EPYC).", "PBE0-D3(BJ) single points of the two unrelaxed fragments, in our DFT code (5 atoms): 35 s on 8 vCPUs (AMD EPYC)."]}